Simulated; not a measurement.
{"formula": "C5H4CoNO3P", "space_group": "P2_1/c", "property": "band gap", "method": {"name": "HSE06, without phonons or spin–orbit coupling", "program": "dft", "known_error": "In our tests on 44 magnetic insulators of 3d metals, HSE06 missed the measured gap, mostly an edge of absorption, by 0.7 eV on average, and was usually too wide."}, "notes": ["The least direct gap is taken within one spin.", "Excitations within a partly filled d shell can absorb light far below this gap.", "Coordinates of k are in the reciprocal axes of the conventional cell.", "The remaining notes are on the crystal's structure and ground state.", "r²SCAN+rVV10 can choose the wrong magnetic order, or give one to a crystal that really has none."], "caution": "The crystal's structure or ground state is in some doubt; see the notes after the results.", "values": {"band_gap_eV": 3.72, "gap_type": "indirect", "valence_top_at": "zone-boundary point k = (0.5, 0, 0)", "conduction_bottom_at": "zone-boundary point k = (0, 0, 0.5)", "least_direct_gap_eV": 3.85, "least_direct_gap_at": "Γ"}, "structure": {"cell": {"a": 5.095, "b": 14.837, "c": 9.504, "beta": 118.65}, "sites": [["N", "4e", 0.2211, 0.1019, 0.1509], ["H", "4e", 0.0263, 0.5533, 0.0895], ["H", "4e", -0.0025, 0.1769, 0.2441], ["H", "4e", 0.1684, 0.6, 0.8928], ["H", "4e", 0.434, 0.0174, 0.0675], ["Co", "4e", 0.2125, 0.2031, 0.0084], ["C", "4e", 0.0763, 0.041, 0.3357], ["C", "4e", 0.0932, 0.1115, 0.2448], ["C", "4e", 0.1885, 0.5428, 0.8272], ["C", "4e", 0.3218, 0.5534, 0.7294], ["C", "4e", 0.3342, 0.0212, 0.1451], ["P", "4e", 0.4553, 0.6626, 0.7066], ["O", "4e", 0.1935, 0.7277, 0.6586], ["O", "4e", 0.2854, 0.1875, 0.6299], ["O", "4e", 0.4523, 0.1504, 0.9229]], "relaxed_in": "r²SCAN+rVV10", "starting_structure": "a measured one from the Crystallography Open Database"}, "ground_state": {"method": "r²SCAN+rVV10", "program": "dft", "energy_above_hull_meV_per_atom": 198, "band_gap_eV": 1.78, "magnetic_order": "ferrimagnetic", "kind_of_order_is_decided_in_this_method": false}, "notes_on_the_results": {"notes": ["Both edges belong to the minority spin.", "The remaining notes are on the crystal's structure and ground state.", "The magnetic order is undecided, since the lowest states are too close to rank with confidence.", "The gap depends on the order: in r²SCAN+rVV10 and on the same k-points, another state, with opposed spins and no net moment, has a gap that is 0.19 eV wider."]}, "run_times": {"this_property": ["HSE06 single point with band energies (60 atoms, 12 k-points, bands at 7 k-points, spin-polarised): 2.1 min on 32 vCPUs (AMD EPYC)."]}}